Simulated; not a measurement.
{"material": "amorphous Ta₈₇Si₁₃ oxide", "family": "amorphous high-κ oxides", "design": {"base": "Ta", "second": "Si", "second_percent": 13, "third": null, "third_percent": 0, "fourth": null, "fourth_percent": 0, "nitrogen": 0}, "nominal_atomic_percent": {"O": 70.89, "Si": 3.78, "Ta": 25.33}, "method": "The learned potential PET-MAD-S 1.6 cooled 6 melts of about 102 atoms (starting temperature 4100 to 4500 K) at 89 to 99 K/ps, with its pressure corrected to DFT's, to 45% of their starting temperature, and then to 300 K in a few ps. r²SCAN+rVV10 then relaxed each glass's atoms and volume at 0 K. Springs kept the hot anions from pairing. So fast a quench leaves more disorder than a real glass has, and the composition may really crystallise or unmix. VASP then calculated the cells in r²SCAN+rVV10 at one k-point, without spin. A cell counts as relaxed if no force is over 0.15 eV/Å. A learned potential proposes how the ions follow a strain or a field, and directions in which it slides are pinned. That can leave one cell's modulus a fifth too high. The moduli are Voigt's averages, an upper bound. Neighbours are counted within 1.32 times the cation's usual distance to its three nearest anions, and their means are over the cations. The mean bond length averages each kind of bond's median. The formation energy is from the elements' crystals and molecules, whose runs had their own cutoff and k-meshes, with no correction. The electrons' responses are plain r²SCAN's. The spectrum is of independent electrons on a finer mesh, with the empty bands raised by HSE06's shift. Tauc's line is fitted where α is 30,000 to 200,000 per cm, and no gap is given where it ends well below the cells' lowest transitions. The index is at 633 nm, from ε∞ in a finite field, with that spectrum's dispersion.", "check_against_measurements": {"summary": "Against measurements on dense films and bulk glasses of oxides and oxynitrides, this method's mean error, and its root-mean-square error in a change, were: density 1% low and 5% (45 cases); Young's modulus 18% low and 21% (29 cases); index 1% high and 3% (34 cases); dielectric constant κ 3% low and 37% (76 cases); Tauc gap 13% low and 23% (31 cases, and 1 with no value). Over amorphous materials of all sorts, they were 1% high and 2% for 50 bond lengths, and 1% high and 13% for 53 coordination numbers. No formation energy or thermal conductivity was compared.", "properties": {"density": {"bar": "met", "least_change_taken_as_resolved": "12%"}, "Young's modulus": {"bar": "missed, with an error in a change of 21% (23% among films), against a bar of 11% and 64% for predicting no change", "least_change_taken_as_resolved": "26%"}, "refractive index": {"bar": "missed, with an error in a change of 4.1% among films, against a bar of 3.5% and 19% for predicting no change", "least_change_taken_as_resolved": "7%"}, "dielectric constant κ": {"bar": "missed, with an error in a change of 37% (45% among films), against a bar of 15% and 90% for predicting no change", "least_change_taken_as_resolved": "57%"}, "Tauc gap": {"bar": "missed, with an error in a change of 23%, against a bar of 9% and 39% for predicting no change", "least_change_taken_as_resolved": "26%"}, "mean bond length": {"bar": "missed, with an error in a change of 2.7% among films, against a bar of 2% and 22% for predicting no change", "least_change_taken_as_resolved": "4%"}, "mean coordination number": {"bar": "missed, with an error in a change of 13% (15% among films), against a bar of 10% and 69% for predicting no change", "least_change_taken_as_resolved": "17%"}}}, "density_g_per_cm3": {"mean": 6.839, "standard_error": 0.048, "cells": 6}, "youngs_modulus_gpa": {"mean": 91.308, "standard_error": 4.616, "cells": 6}, "refractive_index": {"mean": 2.032, "standard_error": 0.009, "cells": 4}, "static_dielectric_constant": {"mean": 16.46, "standard_error": 0.502, "cells": 4}, "tauc_gap_ev": {"mean": 4.732, "standard_error": 0.047, "cells": 4}, "mean_coordination": {"mean": 5.391, "standard_error": 0.044, "cells": 6}, "mean_bond_length_angstrom": {"mean": 1.922, "standard_error": 0.004, "cells": 6}, "formation_energy_ev_per_atom": {"mean": -3.005, "standard_error": 0.007, "cells": 6}, "reuss_lower_bound_on_youngs_modulus_gpa": 77.435, "neighbours": {"O": {"Si": {"number": 0.211, "median_distance_angstrom": 1.628}, "Ta": {"number": 2.002, "median_distance_angstrom": 1.953}}, "Si": {"O": {"number": 4.0, "median_distance_angstrom": 1.628}}, "Ta": {"O": {"number": 5.596, "median_distance_angstrom": 1.953}}}, "spectrum": {"note": "Near and below the gap it includes the defect states that so fast a quench leaves.", "photon_energy_ev": [3.7, 4.2, 4.7, 5.2, 5.7, 6.2, 6.7, 7.2, 7.7], "epsilon_2": [0.0, 0.0, 0.032, 0.69, 2.657, 4.442, 4.931, 4.972, 4.558]}, "notes_on_the_results": {"remarks": ["HSE06's highest filled and lowest empty levels at Γ, which may be a defect's, lie 4.48, 4.79, 4.77, 4.82 eV apart in the cells. It puts the six levels on each side of the gap 1.06 eV further apart, on average, than r²SCAN does.", "Tauc's line is fitted to the cells' mean r²SCAN spectrum of independent electrons, raised by that much, where α is 30,000 to 200,000 cm⁻¹. α first reaches 10,000 cm⁻¹ at 4.85 eV and 100,000 cm⁻¹ at 5.30 eV.", "The cells' own indices are 2.019, 2.025, 2.027, 2.057, and those cells' mean density is 6.840 g/cm³."]}, "run_times": ["melt and quench on the learned potential PET-MAD-S 1.6 (with VASP's single points, to correct its pressure), 5 runs (103 atoms): 3,853 to 8,124 s each on 4 vCPUs (AMD EPYC, Intel Xeon).", "r²SCAN+rVV10 relaxation in VASP, 6 runs (100 to 103 atoms): 278 to 2,925 s each on 16 vCPUs (AMD EPYC, Intel Xeon).", "r²SCAN response to a field in VASP, 4 runs (103 atoms): 1,064 to 2,013 s each on 16 vCPUs (AMD EPYC, Intel Xeon).", "r²SCAN response to a field in VASP (again, by damped steps, as the Born charges had missed their sum rule) (103 atoms): 3,496 s on 16 vCPUs (Intel Xeon).", "r²SCAN+rVV10 force constants in VASP, 4 runs (103 atoms): 669 to 1,070 s each on 16 vCPUs (AMD EPYC).", "r²SCAN+rVV10 elastic constants in VASP, 6 runs (100 to 103 atoms): 776 to 1,326 s each on 16 vCPUs (AMD EPYC, Intel Xeon).", "HSE06 levels in VASP, 4 runs (103 atoms): 207 to 348 s each on 16 vCPUs (AMD EPYC, Intel Xeon).", "r²SCAN optical spectrum in VASP, 4 runs (103 atoms): 545 to 918 s each on 16 vCPUs (AMD EPYC, Intel Xeon).", "melt and quench on the learned potential PET-MAD-S 1.6 (100 atoms): 5,148 s on 4 vCPUs (Intel Xeon)."]}